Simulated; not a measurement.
{"formula": "Sr3Zn3In", "space_group": "Cmcm", "property": "plasma frequency and Fermi velocity", "method": {"name": "r²SCAN", "program": "The DFT code and BoltzTraP2 26.3.1", "known_error": "In our tests on 28 metals, its plasma frequencies missed the measured ones by 13% in the median and were mostly too high, most of all in the magnets Fe and FeSn, at 1.7 and 2.6 times the measured."}, "notes": ["BoltzTraP2 interpolated the bands from 1730 irreducible k-points. The sums over the Fermi surface are at 300 K, without spin–orbit coupling. The plasma frequency is Drude's, unscreened. All electrons are taken to have one mean free path λ, which isn't calculated. Correlations that make electrons heavier are left out."], "values": {"plasma_frequency_eV": 2.71, "rms_fermi_velocity_1e5_m_per_s": 4.27, "resistivity_times_mean_free_path_1e-16_ohm_m2": 30.7, "lowest_plasma_frequency_eV": 1.82, "highest_plasma_frequency_eV": 3.22, "resistivity_times_mean_free_path_along_best_axis_1e-16_ohm_m2": 21.8, "resistivity_times_mean_free_path_along_worst_axis_1e-16_ohm_m2": 58.2}, "structure": {"cell": {"a": 4.679, "b": 11.509, "c": 14.815}, "sites": [["Sr", "4c", 0, 0.0101, 0.25], ["Sr", "8f", 0, 0.2813, 0.6033], ["Zn", "4c", 0, 0.3142, 0.25], ["Zn", "8f", 0, 0.431, 0.0958], ["In", "4a", 0, 0, 0]], "relaxed_in": "r²SCAN", "starting_structure": "a calculated one from the Alexandria database"}, "ground_state": {"method": "r²SCAN", "program": "dft", "energy_above_hull_meV_per_atom": 16, "magnetic_order": "none"}, "notes_on_the_results": {"notes": ["The plasma frequency is 3.22 eV along a, 2.88 along c and 1.82 along b, with a root mean square of 2.71. On their own k-mesh, these sums have 0.44 states per eV and atom at the Fermi level.", "The resistivity times λ is 21.8 × 10⁻¹⁶ Ω m² along a, 28.8 along c and 58.2 along b, with a harmonic mean of 30.7."]}, "run_times": {"this_property": ["r²SCAN single point with band energies, 9 runs (14 atoms, 180 k-points): from 14 s (bands at 50 k-points) to 1.7 min (bands at 1,730 k-points) on 16 vCPUs (AMD EPYC), summing to 7.0 min.", "BoltzTraP2, band interpolation and Boltzmann transport, 5 runs (14 atoms, 10 bands): from 3 s (258 irreducible k-points) to 18 s (1,730 irreducible k-points) on 4 vCPUs (AMD EPYC), summing to 35 s.", "Together these used 1.9 vCPU-hours."]}}